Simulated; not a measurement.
{"formula": "Y6PtO12", "space_group": "R-3", "property": "magnetic ground state among collinear orders", "method": {"name": "r²SCAN", "program": "dft", "known_error": "On oxides and halides that come out as metals without a U in our tests, it told rightly whether a magnet has a net moment or is an antiferromagnet in 25 of 44, and gave moments to 32 of 38 that have no magnetic order. Its competing phases and elements may have used one too. Put on one zero, their energies agreed within 0.13 meV per atom in nine of ten, but about one magnetic run in fifty ended in another state."}, "notes": ["The moments are spins alone, and a site's is that within a sphere whose radius is about 0.4 of its atom's shortest bond.", "A label such as O1 counts that element's sites, in the structure's order.", "The values with spin–orbit coupling rest on a further run, with no atom moved and the spins started along c. All the others leave it out.", "The ground state's two gaps alone don't show whether spin–orbit coupling has inverted the bands.", "Without a U, r²SCAN can turn an insulating oxide or halide with moments into a metal.", "The magnetic orders were compared without spin–orbit coupling, which is strong on Pt, and can change which is lowest.", "r²SCAN can give a metal moments that are too large, or that the real one lacks, and can choose the wrong order."], "caution": "Some of these results are doubtful; see the notes after them.", "structure": {"cell": {"a": 9.763, "c": 9.33}, "sites": [["Y", "18f", 0.0432, 0.2549, 0.6449], ["Pt", "3a", 0, 0, 0], ["O", "18f", 0.033, 0.2241, 0.4012], ["O", "18f", 0.0429, 0.1896, 0.8896]], "relaxed_in": "r²SCAN", "starting_structure": "a calculated one from the Alexandria database"}, "values": {"magnetic_order": "ferromagnetic", "kind_of_order_is_decided_in_this_method": false, "net_moment_μB_per_formula_unit": 2.0, "magnetisation_T": 0.091, "site_moments_μB": {"Pt": 0.61, "O1": 0.04, "O2": [0.21, 0.11]}, "spin_polarisation_at_fermi_level_percent": -100, "whole_band_gap_of_the_insulating_spin_eV": 3.09, "with_spin_orbit": {"sizes_of_spin_moments_μB": {"Pt": 0.38, "O": {"from": 0.02, "to": 0.15}}, "net_spin_moment_μB_per_formula_unit": 1.3}, "without_it_on_the_same_k_points": {"sizes_of_spin_moments_μB": {"Pt": 0.61, "O": {"from": 0.03, "to": 0.21}}, "net_spin_moment_μB_per_formula_unit": 2.0}, "list_of_orders": [{"order": "parallel spins", "energy_meV_per_magnetic_atom": 0}, {"order": "spins opposed in all of the Pt–Pt pairs at 6.41 Å, none at 6.44 Å and none at 6.46 Å", "energy_meV_per_magnetic_atom": 2.3}, {"order": "spins opposed in none of the Pt–Pt pairs at 6.41 Å, none at 6.44 Å and all at 6.46 Å", "energy_meV_per_magnetic_atom": 5.0}, {"order": "spins opposed in none of the Pt–Pt pairs at 6.41 Å, all at 6.44 Å and none at 6.46 Å", "energy_meV_per_magnetic_atom": 5.2}]}, "ground_state": {"method": "r²SCAN", "program": "dft", "energy_above_hull_meV_per_atom": 49}, "notes_on_the_results": {"notes": ["By their coarse meshes of k-points, the list's energies can be several meV off.", "The polarisation is averaged over about 0.1 eV, and is negative since it favours the minority spin.", "The magnetic order is undecided, since the lowest states are too close to rank with confidence. One of them has opposed spins and no net moment, and the values are for another.", "This is the lowest state found from 12 collinear starts. The list's distances and energies, per Pt, are from rougher runs with fewer k-points, on one structure close to the final one. With the two compared states relaxed and with the full k-points, the best other state lies 1.8 meV per Pt higher. The list leaves out further states, from +7.7 up.", "A distortion to a lower symmetry strains the crystal by up to 0.4% and shifts atoms by up to 0.03 Å, which is averaged out in the structure that is given. Before that averaging, Pt has 6 O (2 at 1.94, 2 at 1.98 and 2 at 1.99 Å).", "It is a half-metal, with its gap in the majority spin.", "By the formula's charges, its Pt has four 5d electrons, and in an octahedron spin–orbit coupling usually leaves such an ion with no moment (J = 0). So the real crystal may well have no moments on Pt, and no order of them. In our tests K₂OsBr₆ and Ba₂YIrO₆ kept their moments even with the coupling, though both are really non-magnetic (Warzanowski et al., doi:10.1103/PhysRevB.108.125120, 2023; and Hammerath et al., arXiv:1707.06027, 2017)."]}}